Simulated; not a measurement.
{"formula": "NpH4I5", "space_group": "P1", "property": "band gap", "method": {"name": "HSE06, without phonons or spin–orbit coupling", "program": "dft", "known_error": "We have no test on such magnets, and in our tests on four magnetic dioxides of actinides HSE06 missed the measured gap by 0.3 eV on average."}, "notes": ["The least direct gap is taken within one spin.", "Spin–orbit coupling, which is left out, splits a partly filled f shell, and may change this gap markedly.", "Coordinates of k are in the reciprocal axes of the conventional cell.", "The remaining notes are on the crystal's structure and ground state.", "A partly filled 5f shell has several states in r²SCAN, and a calculation can end in one that is up to 0.1 eV per atom above the lowest, with another gap and another ranking of the magnetic orders. An order of the 5f electrons can distort a crystal far more here than it really does: in our tests it strained a cubic one by 3.5%.", "The ground state's moments on neptunium are the spins alone, without the orbital moments that spin–orbit coupling brings. The real moments on neptunium, and their order, may be quite different, or they may vanish.", "r²SCAN puts the filled 5f levels of neptunium too high and the empty ones too low, so the real gap may be much wider than r²SCAN's, as it was by 1.5 to 2 eV in our tests of three dioxides.", "r²SCAN+rVV10 can choose the wrong magnetic order, or give one to a crystal that really has none."], "caution": "The crystal's structure or ground state is in some doubt; see the notes after the results.", "values": {"band_gap_eV": 1.67, "gap_type": "indirect", "valence_top_at": "zone-boundary point k = (0, 0, 0.5)", "conduction_bottom_at": "zone-boundary point k = (0.5, 0, −0.5)", "least_direct_gap_eV": 1.75, "least_direct_gap_at": "zone-boundary point k = (0.5, 0, −0.5)", "band_gap_with_spin_orbit_eV": null}, "structure": {"cell": {"a": 7.096, "b": 8.552, "c": 11.301, "alpha": 111.97, "beta": 100.32, "gamma": 94.35}, "sites": [["Np", "1a", 0, 0, 0], ["Np", "1a", 0.4492, 0.5752, 0.4856], ["H", "1a", 0.1392, 0.0676, 0.7304], ["H", "1a", 0.2407, 0.0508, 0.7452], ["H", "1a", 0.3359, 0.1631, 0.0093], ["H", "1a", 0.3603, 0.074, 0.9801], ["H", "1a", 0.4205, 0.4009, 0.9546], ["H", "1a", 0.528, 0.4162, 0.9783], ["H", "1a", 0.918, 0.1451, 0.5339], ["H", "1a", 0.9951, 0.1093, 0.4996], ["I", "1a", 0.0355, 0.6016, 0.5862], ["I", "1a", 0.2219, 0.7008, 0.8649], ["I", "1a", 0.2285, 0.6427, 0.2138], ["I", "1a", 0.2341, 0.2147, 0.2843], ["I", "1a", 0.4386, 0.9217, 0.444], ["I", "1a", 0.5665, 0.3873, 0.6562], ["I", "1a", 0.6677, 0.9066, 0.7547], ["I", "1a", 0.7236, 0.8719, 0.122], ["I", "1a", 0.7694, 0.4897, 0.3248], ["I", "1a", 0.9663, 0.3496, 0.9813]], "relaxed_in": "r²SCAN+rVV10", "starting_structure": "a calculated one from the Alexandria database"}, "ground_state": {"method": "r²SCAN+rVV10", "program": "dft", "energy_above_hull_meV_per_atom": 84, "band_gap_eV": 0.8, "band_gap_with_spin_orbit_eV": 0.59, "magnetic_order": "ferrimagnetic", "kind_of_order_is_decided_in_this_method": false}, "notes_on_the_results": {"notes": ["Both edges belong to the spin of the positive moments.", "HSE06 with spin–orbit coupling isn't set up here for magnets. The change that the coupling makes in r²SCAN+rVV10 would leave a gap of 1.46 eV, but what it does to this partly filled shell there needn't hold in HSE06.", "The remaining notes are on the crystal's structure and ground state.", "The crystal's relaxation began in space group I4 with 10 atoms in the primitive cell, and didn't keep that symmetry.", "The magnetic order is undecided, since a last start reached a state below the one that is given, and no other orders were tried there.", "Against the structure on which the magnetic orders were first compared, the lowest one's relaxation strains the crystal by up to 25.2% and shifts atoms by up to 3.51 Å.", "Relaxed from the crystal's structure, a start with parallel spins ends as low or lower, so the magnetic order is in doubt.", "Relaxed from the opposed order's symmetrised structure, with the net moment held at 4 μB in the primitive cell, the crystal reaches a state with parallel spins that lies 78 meV per Np below the state that is given, with a gap of about 1.8 eV. So it would distort, and the values are the undistorted crystal's."]}, "run_times": {"this_property": ["HSE06 single point with band energies, 2 runs (20 atoms, 12 k-points, bands at 4 k-points, spin-polarised): 20 to 28 min each on 32 vCPUs (Intel Xeon).", "PBEsol+U single point, 2 runs (20 atoms, 6 k-points, spin-polarised): 59 s to 7.2 min each on 4 vCPUs (Intel Xeon).", "PBEsol+U search for the lowest filling of the orbitals (20 atoms, 6 k-points, spin-polarised, light settings): 13 min on 4 vCPUs (Intel Xeon).", "Together these used 27 vCPU-hours."]}}